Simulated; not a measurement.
{"formula": "SrPd2P2", "space_group": "I4/mmm", "property": "surface energy and work function", "of": {"face": "(1 0 1)", "termination": "half a plane of Sr, with Pd at 0.97 Å beneath it as cut"}, "method": {"name": "r²SCAN on a slab", "program": "dft", "known_error": "In our r²SCAN tests, work functions were 0.2 eV too low on average and up to 0.7 (37 faces of 16 crystals), and five elements' mean surface energies within 21% of measurement; compounds' are untested."}, "notes": ["The surface stress is rough: in our test on one face of a metal, it went from 0.8 to 1.9 N/m with the mesh and the thickness.", "The cut leaves half of one plane on each side, and a face that ends in a whole plane can have very different values.", "The cut breaks 17.7 Sr–P (3.20 Å), 17.7 Sr–Pd (3.24 Å), 8.8 Pd–P (2.51 Å) and 8.8 Pd–Pd (3.00 Å) bonds per nm², for the two new faces together.", "The slab is bare and stoichiometric. A learned potential (PET-OMat) chose its cut and starting positions, from which r²SCAN relaxed it. A reconstruction may have been missed, and no other thickness was tried."], "caution": "The crystal's structure or ground state is in some doubt; see the notes after the results.", "values": {"surface_energy_J_per_m2": 0.94, "work_function_eV": 2.16, "tensile_surface_stress_averaged_over_directions_N_per_m": 1.3, "outer_atoms_move_out_from_slab_middle_A": {"Sr": -0.11}}, "structure": {"cell": {"a": 4.25, "c": 9.768}, "sites": [["Sr", "2a", 0, 0, 0], ["Pd", "4d", 0, 0.5, 0.25], ["P", "4e", 0, 0, 0.3862]], "relaxed_in": "r²SCAN", "starting_structure": "a measured one from the Crystallography Open Database", "slab": {"atoms": 40, "thickness_A": 15.6, "surface_cell": {"a": 5.73, "b": 8.31, "gamma": 108.1}}}, "ground_state": {"method": "r²SCAN", "program": "dft", "energy_above_hull_meV_per_atom": 6, "magnetic_order": "none"}, "notes_on_the_results": {"notes": ["Another cut of this face gives 0.98 J/m².", "The remaining notes are on the crystal's structure and ground state.", "Learned potentials relaxed some other structures of this formula and put them higher, and DFT didn't calculate them, so one may still be lower."]}, "run_times": {"this_property": ["The learned potential PET-OMat, first guess at the structure, which DFT may not use (5 atoms): 8 s on 4 vCPUs (AMD EPYC).", "The learned potential PET-OMat, screening and relaxations of candidate slabs, 3 runs (at most 112 atoms): from 25 s (1 face) to 3.5 min (12 faces) on 16 vCPUs, summing to 4.4 min.", "r²SCAN relaxation in a fixed cell, 4 runs (cell with vacuum): from 23 s (20 atoms, 81 k-points, 5 steps) to 92 s (40 atoms, 35 k-points, 9 steps) on 16 vCPUs (AMD EPYC), summing to 3.3 min.", "r²SCAN single point, 6 runs: from 18 s (10 atoms, 1,134 k-points) to 79 s (40 atoms, 70 k-points, cell with vacuum) on 16 vCPUs (AMD EPYC), summing to 4.3 min.", "r²SCAN single point, 2 runs (5 atoms): 40 s (2,873 k-points) and 59 s (2,340 k-points) on 4 vCPUs (AMD EPYC).", "Together these used 3.3 vCPU-hours.", "These runs were for 4 cuts of its faces together."]}}